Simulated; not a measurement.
{"formula": "HgZnTe2", "space_group": "I-42d", "property": "refractive index and optical absorption", "method": {"name": "r²SCAN with spin–orbit coupling, by independent particles, with the shift that would give HSE06's gap without the coupling, and without excitons, local fields or phonons", "program": "dft", "known_error": "In our tests it missed 15 measured gaps of compounds of Tl, Pb or Bi by 0.4 eV on average, mostly too low, and eight refractive indices were 4% too high."}, "notes": ["Each transition is smeared by 0.1 eV, which limits how well an onset is placed.", "The onsets share the error of HSE06's gap. In our tests on 150 semiconductors to which it gave 1 to 4 eV, HSE06 missed the measured gap by 0.3 eV on average, and was up to about 1 eV too narrow in ionic ones.", "The remaining notes are on the crystal's structure and ground state.", "The ground state's two gaps alone don't show whether spin–orbit coupling has inverted the bands.", "Without spin–orbit coupling, a narrow gap in r²SCAN+rVV10 of a compound of Sb, Te, Hg or Tl can be too wide as well as too narrow.", "With spin–orbit coupling a gap in r²SCAN+rVV10 is usually too narrow, unless the bands are inverted, so it needn't be nearer the real one than the gap without."], "caution": "Some of these results are doubtful; see the notes after them.", "values": {"refractive_index_at_long_wavelengths": 3.15, "electronic_permittivity": 9.9, "refractive_index_at_589_nm": 3.59, "refractive_index_at_589_nm_by_polarisation": {"across c": 3.61, "along c": 3.56}, "birefringence_at_long_wavelengths": 0.046, "birefringence_at_589_nm": 0.048, "abbe_number": null, "onset_of_direct_absorption_at_1_per_μm_eV": 0.8, "onset_above_band_gap_eV": 0.0, "onset_of_direct_absorption_at_10_per_μm_eV": 2.2, "direct_absorption_at_589_nm_per_μm": 5.4, "efficiency_of_an_ideal_solar_cell_0.5_μm_thick_by_direct_absorption_percent": 22.4}, "structure": {"cell": {"a": 6.314, "c": 12.511}, "sites": [["Hg", "4a", 0, 0, 0], ["Zn", "4b", 0, 0, 0.5], ["Te", "8d", 0.2759, 0.25, 0.125]], "relaxed_in": "r²SCAN+rVV10", "starting_structure": "a calculated one from the Open Quantum Materials Database"}, "ground_state": {"method": "r²SCAN+rVV10", "program": "dft", "energy_above_hull_meV_per_atom": 3, "magnetic_order": "none"}, "notes_on_the_results": {"notes": ["Every transition is moved up by 0.43 eV, which without the coupling would make the least direct gap 1.05 eV, as in HSE06. The coupling narrows r²SCAN's least direct gap by 0.25 eV, to 0.37 eV, which the shift makes 0.80 eV. It narrows r²SCAN's band gap by 0.25 eV, and the same change turns the 1.05 eV in HSE06 into 0.80 eV.", "The absorption at 589 nm is rough: near that height above the edge, a sum on this k-mesh without the coupling is up to 30% off the converged absorption. The absorption that is given below without the coupling is the converged one.", "Up to 8 eV, the mean ε₂, smoothed, has peaks of 10 at 3.0 eV and 11 at 5.3 eV.", "Light of 589 nm lies above the direct gap, so the index there is the real part of a complex one, which we haven't tested and which can change fast with the wavelength. The mean index rises by 0.4063 from 656 to 486 nm, for an Abbe number of 6.4, which doesn't count, since the crystal absorbs at or near those wavelengths.", "Sunlight (AM1.5G) offers 54.4 mA/cm² above the band gap of 0.80 eV, of which a film 500 nm thick on a mirror, with no reflection at its front, absorbs 47.3. With only the radiative loss of a perfect absorber with that gap, a film's efficiency would be 22.4%. That is as uncertain as the absorption near the edge.", "Without the coupling, by the same functional and shift, absorption would reach 1 per μm at 1.05 eV, which is at its band gap of 1.05 eV; at 589 nm the absorption would be 7.7 per μm and the index 3.38; a film's efficiency would be 28.1%.", "The shift exceeds the unshifted direct gap with the coupling, so the strength of the absorption near the edge is uncertain."]}, "run_times": {"this_property": ["r²SCAN single point, 2 runs (8 atoms): 6 s (36 k-points) and 13 s (147 k-points) on 4 vCPUs (AMD EPYC).", "r²SCAN single point with band energies, 2 runs (8 atoms, 5×5×5 k-mesh): 11 s (bands at 3 k-points) and 27 s (bands at 61 k-points) on 4 vCPUs (AMD EPYC).", "HSE06 single point (8 atoms, 75 k-points): 36 s on 16 vCPUs (AMD EPYC).", "r²SCAN+SOC single point with band energies (8 atoms, 75 k-points, with a search for the band edges): 63 s on 16 vCPUs (Intel Xeon).", "r²SCAN+SOC single point with independent-particle optics (8 atoms, 245 k-points, 1,960-point k-mesh for the optics, 88 empty bands): 17 min on 16 vCPUs (Intel Xeon).", "r²SCAN single point with independent-particle optics (8 atoms, 245 k-points, 1,960-point k-mesh for the optics, 44 empty bands): 87 s on 16 vCPUs (AMD EPYC).", "r²SCAN single point with independent-particle optics (8 atoms, 147 k-points, 44 empty bands): 2.0 min on 4 vCPUs (AMD EPYC).", "Together these used 5.5 vCPU-hours."]}}